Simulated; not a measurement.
{"formula": "Ti2TeSe6", "space_group": "C2/m", "property": "refractive index and optical absorption", "method": {"name": "r²SCAN+rVV10 by independent particles, moved to HSE06's gap, without excitons, local fields, phonons or spin–orbit coupling", "program": "dft", "known_error": "In our tests on 54 crystals with direct gaps over 1.2 eV, it missed the refractive index measured below the gap by 3% on average, while Abbe numbers were about a quarter too high, and absorption near the edge was often only half the measured."}, "notes": ["Coordinates of k are in the reciprocal axes of the conventional cell."], "caution": "Some of these results are doubtful; see the notes after them.", "structure": {"cell": {"a": 16.491, "b": 3.671, "c": 7.564, "beta": 104.19}, "sites": [["Ti", "4i", 0.3268, 0, 0.6551], ["Te", "2a", 0, 0, 0], ["Se", "4i", 0.1716, 0, 0.1033], ["Se", "4i", 0.1694, 0, 0.5819], ["Se", "4i", 0.4891, 0, 0.7245]], "relaxed_in": "r²SCAN+rVV10", "starting_structure": "a calculated one from the Alexandria database"}, "values": {"refractive_index_at_long_wavelengths": 4.32, "electronic_permittivity": 18.7, "refractive_index_at_589_nm": 3.18, "refractive_index_at_589_nm_by_polarisation": {"along b": 2.82, "at 33° from a": 3.11, "at 18° from c": 3.73}, "birefringence_at_long_wavelengths": 1.763, "birefringence_at_589_nm": 0.916, "abbe_number": null, "onset_of_direct_absorption_at_1_per_μm_eV": 0.8, "onset_above_band_gap_eV": 0.39, "onset_of_direct_absorption_at_10_per_μm_eV": 1.12, "direct_absorption_at_589_nm_per_μm": 35, "efficiency_of_an_ideal_solar_cell_0.5_μm_thick_by_direct_absorption_percent": 8.5}, "ground_state": {"method": "r²SCAN+rVV10", "program": "dft", "energy_above_hull_meV_per_atom": 30, "magnetic_order": "none"}, "notes_on_the_results": {"notes": ["Every transition is moved up by 0.36 eV, which makes the least direct gap 0.65 eV, as in HSE06. The band gap in HSE06 is 0.41 eV, and without phonons nothing is absorbed between the two.", "The transition across r²SCAN+rVV10's least direct gap, at the zone-boundary point k = (0, 0, 0.5), is forbidden or nearly so: its Kane energy 2|p|²/m is under 0.01 eV. The first transition at that point whose mean Kane energy is 1 eV or more lies 0.65 eV higher.", "Some polarisation reaches 1 per μm at 0.75 eV, and at 1.19 eV all of them do, a spread of 0.43 eV. The first polarisation lies at 30° from c and the last at 37° from a, 69° apart.", "Up to 8 eV, the mean ε₂, smoothed, has peaks of 26 at 1.4 eV and 17 at 3.9 eV.", "Light of 589 nm lies above the direct gap, so the index there is the real part of a complex one, which we haven't tested and which can change fast with the wavelength. The mean index rises by 0.0325 from 656 to 486 nm, for an Abbe number of 67.2, which doesn't count, since the crystal absorbs at or near those wavelengths.", "Sunlight (AM1.5G) offers 66.9 mA/cm² above the band gap of 0.41 eV, of which a film 500 nm thick on a mirror, with no reflection at its front, absorbs 56.4 by direct transitions. With only the radiative loss of a perfect absorber with that gap, a film's efficiency would be 8.5%. That is as uncertain as the absorption near the edge.", "The shift exceeds the gap that it corrects, so the strength of the absorption near the edge is uncertain. Local fields would lower the index and the absorption most for light polarised perpendicular to its layers. In our tests on four layered semiconductors, that index less the one within the layers was 0.2 to 0.6 too high, so a large birefringence may be half the real one, and a small one many times too small or of the wrong sign. If p, d or f levels of Te form a band edge, spin–orbit coupling mixes them, which can brighten a weak or forbidden transition, though not one that parity forbids, and can shrink the spread between polarisations.", "The onsets share the error of HSE06's gap. In our tests on 27 semiconductors to which it gave under 1 eV, HSE06 missed the measured gap by 0.2 eV on average.", "The remaining notes are on the crystal's structure and ground state.", "In r²SCAN+rVV10, a gap as narrow as this crystal's is often half the real one, or less."]}, "run_times": {"this_property": ["HSE06 single point with band energies, 2 runs (9 atoms, 80 k-points, bands at 5 k-points): 46 s each on 16 vCPUs (AMD EPYC).", "HSE06 single point (9 atoms, 80 k-points): 2.1 min on 16 vCPUs (AMD EPYC).", "r²SCAN+rVV10 single point with independent-particle optics, 2 runs (9 atoms, 288 k-points): 18 s (1 k-point for the optics, 22 empty bands) and 6.2 min (51 empty bands) on 16 vCPUs (AMD EPYC).", "Together these used 2.7 vCPU-hours."]}}